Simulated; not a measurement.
{"formula": "Rb3RuF6", "space_group": "P-1", "property": "electric field gradients and quadrupole couplings", "method": {"name": "r²SCAN", "program": "our DFT code", "known_error": "In our tests on 74 crystals, none a known magnet or with a U, 83 quadrupole couplings lay typically 10% from the measured ones, but small ones can be far off, and in four salts with nearly degenerate d orbitals Fe's Mössbauer splittings were mostly 1.6 to 3 times too large."}, "notes": ["The gradients are for atoms at rest. Vzz is the tensor's principal value of largest size. A coupling is the size of eQVzz/h, for the isotope's tabulated quadrupole moment Q (Stone, IAEA, INDC(NDS)-0833, 2021). A site's number counts its element's sites in the structure's order.", "The gradients are those of the magnetic state, whose order, uneven filling of the orbitals or slight distortion can give a site a gradient or an asymmetry that the structure's symmetry forbids. Where it makes a site's atoms differ, the largest is given. An NQR line leaves out the hyperfine field of that order, which would split it.", "The remaining notes are on the crystal's structure and ground state.", "r²SCAN can choose the wrong magnetic order, or give one to a crystal that really has none."], "caution": "The crystal's structure or ground state is in some doubt; see the notes after the results.", "structure": {"cell": {"a": 6.163, "b": 6.289, "c": 6.592, "alpha": 61.04, "beta": 62.5, "gamma": 62.08}, "sites": [["Rb", "1a", 0, 0, 0], ["Rb", "2i", 0.2574, 0.234, 0.2695], ["Ru", "1h", 0.5, 0.5, 0.5], ["F", "2i", 0.2082, 0.3645, 0.6466], ["F", "2i", 0.2745, 0.7676, 0.6695], ["F", "2i", 0.3825, 0.7402, 0.2081]], "relaxed_in": "r²SCAN", "starting_structure": "a calculated one from the Alexandria database"}, "values": {"sites": {"Rb1": {"Vzz_1e21_V_per_m2": -3.31, "asymmetry": 0.73, "Vzz_axis": "at 47° to its shortest bond (to F)", "isotope": "87Rb", "quadrupole_coupling_size_MHz": 10.7, "highest_NQR_line_MHz": 5.8}, "Rb2": {"Vzz_1e21_V_per_m2": -2.68, "asymmetry": 0.45, "Vzz_axis": "at 33° to its shortest bond (to F)", "isotope": "87Rb", "quadrupole_coupling_size_MHz": 8.64, "highest_NQR_line_MHz": 4.47}, "Ru": {"Vzz_1e21_V_per_m2": -23.4, "asymmetry": 0.05, "isotope": "101Ru", "quadrupole_coupling_size_MHz": 260, "highest_NQR_line_MHz": 77.9}, "F1": {"Vzz_1e21_V_per_m2": 10.8, "asymmetry": 0.32}, "F2": {"Vzz_1e21_V_per_m2": 10.6, "asymmetry": 0.05}, "F3": {"Vzz_1e21_V_per_m2": 10.8, "asymmetry": 0.31}}}, "ground_state": {"method": "r²SCAN", "program": "our DFT code", "energy_above_hull_meV_per_atom": 14, "magnetic_order": "ferromagnetic", "kind_of_order_is_decided_in_this_method": false}, "notes_on_the_results": {"notes": ["The remaining notes are on the crystal's structure and ground state.", "Only estimates put some other structures of this formula higher, so one may still be lower. They rest partly on a stored DFT result in VASP's r²SCAN+rVV10, shifted by a fit to the scale of our DFT code's r²SCAN, and partly on a structure that a learned potential relaxed, and DFT didn't.", "The magnetic order is undecided, since the lowest states are too close to rank with confidence.", "The gap depends on the order: in r²SCAN and on the same k-points, another state, with opposed spins and no net moment, has a gap that is 0.06 eV wider.", "Without a U, the gap in r²SCAN of a compound with moments on an open d shell can be several times too narrow.", "The ground state leaves out spin–orbit coupling, which is strong on Ru, and can change or remove the moments, and with them the order and any gap."]}, "run_times": {"this_property": ["Our DFT code, r²SCAN single point with electric field gradients (10 atoms, 210 k-points, spin-polarised): 22 s on 16 vCPUs (AMD EPYC)."]}}